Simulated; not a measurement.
{"formula": "YbTe", "space_group": "Fm-3m", "property": "optical response and colour of a metal", "method": {"name": "r²SCAN+rVV10", "program": "dft", "known_error": "In our tests on 21 metals, its reflectance near 633 nm missed the measured one by 4 percentage points in the median, but by 19 to 28 in copper, TiN and AuAl₂, and in an earlier test by 38 in VN."}, "notes": ["The spectrum is that of independent particles, without local fields or spin–orbit coupling. The free electrons' damping isn't calculated, but taken as 0.1 eV. The transitions between bands are smeared by 0.1 eV, and their lifetimes, which would smooth peaks and dips, are left out.", "A reflectance is a flat surface's at normal incidence, and the colour is that of its mirror reflection in daylight. They and ε are means over polarisations. The film is free-standing and has that mean ε, and the sunlight is AM1.5G. The sphere is far smaller than the wavelength, and a value for a range is a mean over photon energy. The dip is the lowest clear local minimum from 390 to 750 nm, and its place is only rough.", "Correlation, which makes the electrons of a narrow f band heavier, is left out, so the real plasma energies are probably lower. r²SCAN+rVV10 misplaces the f levels of Yb, so the transitions from or to them are unreliable.", "The lowest plasmon is taken as the first energy at which ε₁ rises through zero with an ε₂ under 2, or under 5 if that zero is sharp. The strongest peak of energy loss can lie far higher. Over 8 eV ε₁ often grazes zero, so the plasmon can be many eV wide, and another zero could have counted. Its energy hasn't been tested against measurement.", "The remaining notes are on the crystal's structure and ground state.", "r²SCAN binds trivalent Yb too weakly, by about 0.6 eV for each Yb atom beyond its usual error, and divalent YbCl₂ by 0.4, in our tests against measurement."], "caution": "Some of these results are doubtful; see the notes after them.", "values": {"unscreened_plasma_energy_of_free_electrons_eV": 1.16, "lowest_plasmon_eV": 12.41, "interband_onset_eV": null, "reflectance_percent": {"450 nm": 23, "550 nm": 20, "633 nm": 19, "650 nm": 19}, "permittivity_at_633_nm": {"ε1": 5.1, "ε2": 3.0}, "dip_in_reflectance": {"wavelength_nm": 610, "reflectance_percent": 19}, "interband_ε2": {"0.5 eV": 17, "0.75 eV": 9.5, "1 eV": 6.4, "1.25 eV": 4.9, "1.5 eV": 4.1, "2 eV": 2.8, "3 eV": 2.6, "5 eV": 9.0}, "colour_CIELAB": {"L*": 52, "a*": 0, "b*": -5, "C*": 5}, "sunlight_absorbed_by_an_opaque_piece_percent": 75, "daylight_through_a_10_nm_film_percent": 73, "absorption_of_a_small_sphere_in_water_um2_per_um3": {"400 to 700 nm": 6.1, "700 to 1350 nm": 7.8}, "mean_interband_ε2_from_800_to_2500_nm": 7.5}, "structure": {"cell": {"a": 6.226}, "sites": [["Yb", "4a", 0, 0, 0], ["Te", "4b", 0.5, 0.5, 0.5]], "relaxed_in": "r²SCAN+rVV10", "starting_structure": "a measured one from the Crystallography Open Database"}, "measured": ["The measured band gap is 1.8 eV, from the 4f states to the 5d bands, at an unstated temperature, taken here to be of the form with space group Fm-3m (quoted by Baral et al., Amrit Research Journal, 2025).", "A measured gap includes the effects of vibrations and of spin–orbit coupling, which usually narrow it, and an optical one is lower again by the exciton's binding. Where the gap is indirect, a value that isn't said to be direct or indirect may be the lowest direct gap."], "ground_state": {"method": "r²SCAN+rVV10", "program": "dft", "energy_above_hull_meV_per_atom": 0, "magnetic_order": "none"}, "notes_on_the_results": {"notes": ["A gap has been measured in this crystal, though the bands that are used here have none. So it may really be no metal, and the results hold only for the calculated state.", "The mean ε₁ first rises through zero at 0.19 eV, but with an ε₂ of 41 that is too damped to count as a plasmon. The lowest zero that is sharp, or has little loss, is the plasmon at 12.41 eV.", "Up to 8 eV, the mean ε₂ of the transitions between bands has a local peak of 10 at 5.8 eV. It is already over 1 at 0.3 eV, the lowest energy that is looked at, so no onset is given. A clear window, in which it stays under 1 just above the plasmon, is looked for only where the plasmon lies under 5 eV.", "Between 0.5 and 5 eV, a small sphere of it in water absorbs with its most prominent peak at 1.80 eV, where its cross-section for each volume is 8.1 μm² per μm³ and ε is 5.0 + 3.6i. By 5 eV that cross-section has risen further, to 29. The sphere's plasmon needs ε₁ near −3.5 and a small ε₂.", "The remaining notes are on the crystal's structure and ground state.", "Its volume ends 6% smaller than in the measured structure from which it began, which is beyond the usual error.", "r²SCAN puts ytterbium's filled 4f states too high, which often closes a gap. In that functional the crystal's electrons nearly fill whole bands, so the real one may well be a semiconductor.", "Spin–orbit coupling takes the ground state's density of states at the Fermi level from 0.44 to 3.28 per eV per atom. So large a change may come from a sharp peak, and is then unreliable."]}, "run_times": {"this_property": ["r²SCAN+rVV10 single point with independent-particle optics (2 atoms, 1,024 k-points, 23 empty bands): 43 s on 4 vCPUs (AMD EPYC)."]}}